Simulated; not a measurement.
{"property": "adsorption energy", "adsorbate": "H2", "adsorbate_name": "hydrogen", "adsorbate_formula": "H2", "surface": "bare RuAl(110)", "series": ["Adsorption of light diatomic gases on bare RuAl(110), changing the molecule", "Adsorption of H2 on bare silicides and aluminides, changing the compound"], "definition": "The energy of the slab with one adsorbate, less those of the relaxed clean slab and the free adsorbate, so that a negative one means binding. It has no zero-point, thermal or spin–orbit term.", "method": "Plane-wave PAW DFT, with a dipole correction and Gaussian smearing of 0.2 eV, extrapolated to none. r²SCAN+rVV10 relaxed the slabs at a cutoff of 570 eV with a shifted 2×2 mesh, and their energies are single points with a Γ-centred 3×3 mesh. rev-vdW-DF2, vdW-DF2 and RPBE each relaxed the lowest structure and its references again, with no search of its own (so a looser form may be lower in it) and with the slab scaled to its own lattice, at 510 eV (570 for vdW-DF2). The free adsorbate is in a box, at Γ with 0.01 eV of smearing. The DFT code's cutoffs are the middle of a smooth edge, and its single points have its search for lower electronic states. The slab's runs have no spin, though r²SCAN+rVV10 would lower the clean one's free energy at this smearing by 0.04 eV by making it magnetic, which is probably an artefact.", "slab": "The slab was cut from the bulk crystal, with 4 atomic layers. The lowest 2 are held at the bulk's places. Its cell has 32 Ru and 32 Al, and one adsorbate on one side, which is 1.00 per nm².", "search": "The learned potential PET-MAD with D3 and another learned potential proposed poses from 208 starts and 24 further moves. DFT took a few steps in 10 trials, and went on to relax 4. The search was for the whole molecule, and didn't look for its reactions, whose products may lie much lower. Starts were put in contact, so a barrier may lie between the gas and a structure here.", "known_errors": "Against 16 measured energies of NH₃ and small organic molecules on Cu, Ag, Au and Pt, r²SCAN+rVV10 failed our check. It missed them by 0.22 eV on average (31% of their mean), always binding too strongly, and changes between like cases by 0.22 eV (42%). The other methods' errors in the energies were 11% in rev-vdW-DF2, 34% in vdW-DF2 and 55% in RPBE (4 cases). Against the RPA on its own structures, on Cu, Ru, Mo and TiN, r²SCAN+rVV10 bound molecules more strongly by 0.42 eV on average (44%, in 38 cases), and atoms and radicals by 0.45 eV (12%, in 17). rev-vdW-DF2 did so by 21% and 13%. In 70 random cases, two searches that were at least as thorough as this one differed by over 0.05 eV in five (by up to 1.2 eV, or about 50%), and in a sixth only one of them found a minimum with the molecule whole. So a lower structure is missed in a few per cent or more. In 25 cases, 1.3 to 2 times the area moved the energy by 0.02 eV on average (1%), and 0.19 at most. On ten metallic faces two more held layers moved CO's and O's energies by 0.06 eV on average (2%), and by 0.13 at most.", "doubts": ["Some of these results are doubtful; see the notes after them."], "adsorption_energy_eV": {"r²SCAN+rVV10": -0.94, "rev-vdW-DF2": -0.78, "vdW-DF2": -0.35, "RPBE": -0.58}, "agreement": "The 4 functionals agree on the sign. They span 0.59 eV, or 63% of r²SCAN+rVV10's value.", "in_r²SCAN+rVV10": {"geometry": {"about": "A bond here is a distance within 0.4 Å of the sum of two covalent radii, or 0.3 Å with H.", "binding": "2 of its H are each bonded to 1 Ru of the surface.", "bonds_to_the_surface": {"adsorbate H to surface Ru": {"ang": [1.69, 1.69], "bond_index_ICOBI": [0.34, 0.34]}}, "height_of_its_lowest_H_over_the_outermost_Al_and_Ru_ang": 1.74, "its_most_changed_bonds_free_and_adsorbed_ang": {"H–H": [[0.741, 0.967]]}, "largest_move_in_the_slab_but_for_H_ang": {"Ru": 0.13}, "shortest_distance_to_its_periodic_images_ang": 9.75}, "parts_of_the_energy_eV": {"straining_the_slab": 0.06, "straining_the_adsorbate": 0.6, "joining_the_two_in_those_shapes": -1.6}, "rVV10's_term_within_the_whole_eV": -0.06, "bader_charges_e": {"net_on_the_adsorbate's_atoms": -0.09, "at_its_closest_bonds_before_and_after": {"adsorbate H": [0.0, -0.05], "surface Ru": [-1.84, -1.69]}}, "dipole_of_the_free_adsorbate_debye": 0.0, "work_function_clean_and_covered_eV": [4.82, 4.7], "d_band_centre_of_the_clean_site_from_the_fermi_level_eV": {"Ru": -0.92}, "vibrations": {"about": "Harmonic and unscaled. The slab is fixed. Modes against the surface are rough, and those under 100 cm⁻¹ aren't listed.", "free_per_cm": [4434], "adsorbed_per_cm": [2134, 1871, 798, 328, 261, 235], "change_of_zero_point_energy_on_adsorption_eV": 0.07}, "structure": {"about": "In Å, from the slab's nearest atom, with z along the outward normal.", "cell_ang": [[11.907, 0.0, 0.0], [-5.954, 8.42, 0.0], [0.0, 0.0, 23.0]], "adsorbate": ["H 0.48 -0.02 1.62", "H -0.48 0.02 1.61"], "nearest_atoms_of_the_slab": ["Ru 0.00 0.00 0.00", "Al -1.49 2.10 -0.12", "Al 1.49 -2.10 -0.12", "Al 1.49 2.10 -0.13", "Al -1.49 -2.09 -0.13", "Ru 3.00 0.00 -0.13", "Ru -3.00 0.01 -0.13", "Al -1.50 0.00 -2.22", "Al 1.50 0.00 -2.22", "Ru 0.00 2.10 -2.21"]}}, "as_the_other_functionals_relaxed_it": {"rev-vdW-DF2": {"lattice_longer_by_percent": 0.5, "bond_from_its_H_to_Ru_ang": 1.71}, "vdW-DF2": {"lattice_longer_by_percent": 2.7, "bond_from_its_H_to_Ru_ang": 1.83}, "RPBE": {"lattice_longer_by_percent": 1.5, "bond_from_its_H_to_Ru_ang": 1.72}}, "orbital_levels_from_the_vacuum_eV": {"about": "An empty level within 1.2 eV of the vacuum is left out.", "r²SCAN+rVV10": {"free_adsorbate": {"highest_filled": -10.78}}}, "notes_on_the_results": {"doubts": ["It counts as whole, but has 1 H–H bond stretched by over 18%, and so has gone part of the way to a reaction."]}, "runs_below": "They are those on the slab with its adsorbate, and any that ran out of memory. The references' had like inputs, and are left out with their warnings. The first steps were stopped after six on purpose, which the DFT code can call a failure.", "run_times": ["relaxations with a learned potential, and not DFT (66 atoms): 12 s on one shared H100.", "search for poses with the learned potential PET-MAD-S 1.6.0 and D3 (66 atoms): 288 s on 16 vCPUs (Intel Xeon).", "r²SCAN+rVV10 first steps from several poses in the DFT code, 3 runs (66 atoms): 253 to 486 s each on 8 vCPUs (AMD EPYC).", "r²SCAN+rVV10 relaxation, 3 runs (66 atoms): 86 to 146 s each on 8 vCPUs (AMD EPYC).", "r²SCAN+rVV10 forces at displaced structures, for vibrations, in the DFT code (66 atoms): 476 s on 8 vCPUs (AMD EPYC).", "r²SCAN+rVV10 single point (66 atoms): 473 s on 8 vCPUs (AMD EPYC).", "rev-vdW-DF2 relaxation (66 atoms): 65 s on 8 vCPUs (AMD EPYC).", "rev-vdW-DF2 single point (66 atoms): 45 s on 8 vCPUs (AMD EPYC).", "vdW-DF2 relaxation (66 atoms): 97 s on 8 vCPUs (AMD EPYC).", "vdW-DF2 single point (66 atoms): 59 s on 8 vCPUs (AMD EPYC).", "RPBE relaxation (66 atoms): 38 s on 8 vCPUs (AMD EPYC).", "RPBE single point (66 atoms): 46 s on 8 vCPUs (AMD EPYC)."]}